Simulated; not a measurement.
{"formula": "La5RhSe4", "space_group": "I4/mmm", "property": "relaxed structure and formation energy", "method": {"name": "r²SCAN+rVV10", "program": "dft"}, "notes": ["A learned potential took the relaxation's first steps, and DFT finished it. No distortion of lower symmetry was looked for, except any that an order of spins or orbitals brings, so the crystal may be unstable against one.", "The hull is built from a list of measured and predicted phases of these elements, in the same method. Most of those were relaxed by a learned potential and then loosely by DFT, which in a few left the potential's cell as it was.", "In our tests the cohesive energies of 22 transition metals missed by 0.4 eV per atom on average, and a compound carries its elements' errors in proportion.", "The states at the Fermi level are averaged over about 0.1 eV.", "A label such as La1 counts that element's sites, in the structure's order.", "The formation energy is relative to double hcp La, fcc Rh and trigonal Se.", "Our list of phases has no other structure of this formula, so none was compared."], "values": {"formation_energy_eV_per_atom": -1.944, "energy_above_hull_meV_per_atom": 31, "cohesive_energy_eV_per_atom": 5.72, "band_gap_eV": 0.0, "states_at_fermi_level_per_eV_per_atom": 0.61, "unenhanced_sommerfeld_coefficient_mJ_per_K2_per_mol_of_atoms": 1.43, "density_g_per_cm3": 6.64, "volume_Å3_per_atom": 27.85, "magnetic_order": "none", "dimensions_of_bonding": 3, "is_polar": false, "nearest_neighbours_Å": {"La–Rh": 2.78, "La–Se": 3.05}, "neighbours": {"La1": "4 Rh at 3.04 Å and 2 Se at 3.06 Å", "La2": "6 Se (4 at 3.05 and 2 at 3.06 Å) [LaSe₆ octahedron, angles 85 to 95°]", "La3": "1 Rh at 2.78 Å and 5 Se (4 at 3.06 and 1 at 3.09 Å)", "Rh": "6 La (2 at 2.78 and 4 at 3.04 Å) [octahedron]", "Se1": "6 La at 3.06 Å", "Se2": "6 La (4 at 3.05, 1 at 3.06 and 1 at 3.09 Å)"}, "lowest_mixture_of_other_formulas": [{"formula": "LaSe", "space_group": "Fm-3m", "share_of_atoms": 0.8, "formation_energy_eV_per_atom": -2.274, "structure_is_from": "the Materials Project"}, {"formula": "LaRh", "space_group": "P6_3/mmc", "share_of_atoms": 0.2, "formation_energy_eV_per_atom": -0.777, "structure_is_from": "Alexandria"}], "energy_above_that_mixture_meV_per_atom": 31}, "structure": {"cell": {"a": 4.301, "c": 30.102}, "sites": [["La", "2a", 0, 0, 0], ["La", "4e", 0, 0, 0.2033], ["La", "4e", 0, 0, 0.4078], ["Rh", "2b", 0, 0, 0.5], ["Se", "4e", 0, 0, 0.1018], ["Se", "4e", 0, 0, 0.305]], "relaxed_in": "r²SCAN+rVV10", "before_relaxation": {"source": "a calculated one from the Alexandria database", "space_group": "I4/mmm", "cell": {"a": 4.317, "c": 30.246}, "sites": [["La", "2a", 0, 0, 0], ["La", "4e", 0, 0, 0.2025], ["La", "4e", 0, 0, 0.4062], ["Rh", "2b", 0, 0, 0.5], ["Se", "4e", 0, 0, 0.1013], ["Se", "4e", 0, 0, 0.3039]]}}, "notes_on_the_results": {"notes": ["Through its 2 Se, La1 shares corners with 10 La (La–Se–La 85 to 180°). Through its 6 Se, La2 shares edges with 12 La, and corners with 6 La (La–Se–La 171 to 180°). Through its 5 Se, La3 shares edges with 8 La, and corners with 9 La (La–Se–La 85 to 180°). That count leaves out Rh.", "No lower state came from starting with parallel or opposed spins."], "on_the_method": {"known_error": "On compounds with a large volume per atom in our tests, it missed measured formation enthalpies by 0.06 eV per atom and volumes by 1.7% on average. Its competing phases and elements may have used any of our builds. Put on one zero, their energies agreed within 0.13 meV per atom in nine of ten, but about one magnetic run in fifty ended in another state."}}, "run_times": {"relaxation_and_ground_state": ["The learned potential PET-MAD, first guess at the structure, which DFT may not use (10 atoms): 14 s on 4 vCPUs (AMD EPYC).", "r²SCAN+rVV10 single point, 8 runs (10 atoms): from 11 s (200 k-points, light settings) to 22 s (324 k-points) on 4 vCPUs (AMD EPYC), summing to 2.4 min.", "r²SCAN+rVV10 single point, 4 runs (20 atoms, spin-polarised, light settings): from 17 s to 28 s (both of those: 64 k-points) on 16 vCPUs (AMD EPYC), summing to 94 s.", "r²SCAN+rVV10 relaxation (10 atoms, 144 k-points, 6 steps): 15 s on 16 vCPUs (AMD EPYC).", "r²SCAN+rVV10 single point with band energies (10 atoms, 243 k-points, bands at 91 k-points): 13 s on 16 vCPUs (AMD EPYC).", "Together these used 43 vCPU-minutes."]}}